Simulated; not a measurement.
{"formula": "AgCuVO4", "space_group": "I-4", "property": "relaxed structure and formation energy", "method": {"name": "r²SCAN", "program": "dft", "known_error": "On oxides and halides in our tests, it missed measured formation enthalpies by 0.07 eV per atom and volumes by 1% on average. Its competing phases and elements may have used any of our builds. Put on one zero, their energies agreed within 0.13 meV per atom in nine of ten, but about one magnetic run in fifty ended in another state."}, "notes": ["A learned potential took the relaxation's first steps, and DFT finished it. No distortion of lower symmetry was looked for, except any that an order of spins or orbitals brings, so the crystal may be unstable against one.", "The hull is built from a list of measured and predicted phases of these elements, in the same method. Most of those were relaxed by a learned potential and then loosely by DFT, which in a few left the potential's cell as it was.", "In our tests the cohesive energies of 22 transition metals missed by 0.4 eV per atom on average, and a compound carries its elements' errors in proportion.", "The formation energy is relative to fcc Ag, fcc Cu, bcc V and O₂ molecules.", "r²SCAN binds monovalent Cu in oxides too weakly against divalent Cu and the metal, by about 0.1 eV for each Cu atom in our test against measurement. So it makes Cu₂O unstable against CuO and Cu, though the real one is stable.", "Its gap is called direct or indirect in the zone of the magnetic cell, which is twice as large as the crystal's primitive cell and folds its bands.", "r²SCAN can choose the wrong magnetic order, or give one to a crystal that really has none."], "caution": "Some of these results are doubtful; see the notes after them.", "values": {"formation_energy_eV_per_atom": -1.486, "energy_above_hull_meV_per_atom": 59, "cohesive_energy_eV_per_atom": 4.74, "band_gap_eV": 0.64, "gap_is_direct": false, "least_direct_gap_eV": 0.88, "density_g_per_cm3": 4.94, "volume_Å3_per_atom": 13.75, "magnetic_order": "antiferromagnetic", "kind_of_order_is_decided_in_this_method": true, "net_moment_μB_per_formula_unit": 0.0, "dimensions_of_bonding": 3, "is_polar": false, "nearest_neighbours_Å": {"V–O": 1.72, "Cu–O": 1.92, "Ag–O": 2.35}, "neighbours": {"Ag": "4 O at 2.35 Å [AgO₄, with angles of 93 and 153°]", "Cu": "4 O at 1.92 Å [CuO₄, with angles of 95 and 146°]", "V": "4 O at 1.72 Å [VO₄ tetrahedron]", "O": "1 V at 1.72 Å, 1 Cu at 1.92 Å (V–O–Cu 122°) and 1 Ag at 2.35 Å"}, "shortest_distances_of_other_pairs_Å": {"Ag–Cu": 3.09, "Ag–V": 3.19, "Cu–V": 3.19}, "lowest_mixture_of_other_formulas": [{"formula": "AgVO3", "space_group": "Cm", "share_of_atoms": 0.714, "formation_energy_eV_per_atom": -1.854, "structure_is_from": "the Materials Project"}, {"formula": "CuO", "space_group": "C2/c", "share_of_atoms": 0.286, "formation_energy_eV_per_atom": -0.771, "structure_is_from": "the Materials Project"}], "energy_above_that_mixture_meV_per_atom": 59}, "structure": {"cell": {"a": 5.585, "c": 6.172}, "sites": [["Ag", "2a", 0, 0, 0], ["Cu", "2b", 0, 0, 0.5], ["V", "2c", 0, 0.5, 0.25], ["O", "8g", 0.1474, 0.2943, 0.41]], "relaxed_in": "r²SCAN", "before_relaxation": {"source": "a calculated one from the Alexandria database", "space_group": "I-4", "cell": {"a": 5.586, "c": 6.578}, "sites": [["Ag", "2a", 0, 0, 0], ["Cu", "2b", 0, 0, 0.5], ["V", "2c", 0, 0.5, 0.25], ["O", "8g", 0.1535, 0.2922, 0.4032]]}}, "notes_on_the_results": {"notes": ["Through its 4 O, Ag shares corners with 4 Cu and 4 V. Through its 4 O, Cu shares corners with 4 Ag and 4 V. Through its 4 O, V shares corners with 4 Ag and 4 Cu.", "Another structure of this formula, one from the Materials Project in space group Pnma, lies 47 meV per atom below the crystal. That structure has a formation energy of −1.533 eV per atom and 11.9 Å³ per atom, and is listed with 28 atoms in its primitive cell. On its own mesh of k-points, that structure's gap is 1.1 eV in r²SCAN (a full calculation may find another magnetic order, and a gap that differs by about 1 eV). The Materials Project or the COD lists a sample in that space group.", "Without a U, the gap in r²SCAN of a compound with moments on an open d shell can be several times too narrow."]}, "run_times": {"relaxation_and_ground_state": ["The learned potential PET-OMat, first guess at the structure, which DFT may not use (7 atoms): 8 s on 4 vCPUs (AMD EPYC).", "r²SCAN single point, 7 runs (7 atoms): from 8 s (288 k-points, light settings) to 14 s (288 k-points, spin-polarised, light settings) on 4 vCPUs (AMD EPYC), summing to 77 s.", "r²SCAN single point, 9 runs (spin-polarised): from 9 s (14 atoms, 144 k-points, light settings) to 29 s (14 atoms, 500 k-points) on 16 vCPUs (AMD EPYC), summing to 2.4 min.", "r²SCAN relaxation (7 atoms, 384 k-points, spin-polarised, 6 steps): 11 s on 16 vCPUs (AMD EPYC).", "r²SCAN single point with band energies, 3 runs (14 atoms, 500 k-points, spin-polarised): from 23 s (bands at 10 k-points) to 34 s (bands at 112 k-points) on 16 vCPUs (AMD EPYC), summing to 86 s.", "Together these used 70 vCPU-minutes."]}}